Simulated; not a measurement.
{"material": "amorphous Ge₃₈Se₅₄S₈", "family": "infrared chalcogenide glasses", "design": {"base": "Se", "second": "S", "second_percent": 8, "third": "Ge", "third_percent": 38, "fourth": null, "fourth_percent": 0}, "nominal_atomic_percent": {"Ge": 38.0, "S": 8.0, "Se": 54.0}, "method": "One cell of this glass, which learned potentials quenched from the melt and DFT then relaxed. One cell's values scatter about the glass's. The melts were cooled under a load, which was chosen to bring six trial glasses near their measured densities. So fast a quench leaves more disorder than a real glass has, and the composition may really crystallise or unmix. VASP then calculated the cells in r²SCAN+rVV10 at one k-point, without spin. A cell counts as relaxed if no force is over 0.15 eV/Å. A learned potential proposes how the ions follow a strain or a field, and directions in which it slides are pinned. That can leave one cell's modulus a fifth too high. The moduli are Voigt's averages, an upper bound. Neighbours are counted within 0.4 Å of the sum of their covalent radii but not across four-membered rings, and their means are over the atoms. The mean bond length averages each kind of bond's median. The formation energy is from the elements' crystals and molecules, whose runs had their own cutoff and k-meshes, with no correction. The electrons' responses are plain r²SCAN's. The spectrum is of independent electrons on a finer mesh, with the empty bands raised by HSE06's shift. Tauc's line is fitted where α is 100,000 to 400,000 per cm. The index is at 1550 nm, from that spectrum alone. The index leaves out the defects' absorption, below the Tauc gap or under 0.25 eV in r²SCAN. A nearly gapless cell's index can be a fifth from the others'.", "check_against_measurements": {"summary": "Against measurements on chalcogenide films and glasses, this method's mean error, and its root-mean-square error in a change, were: density 3% low and 4% (32 cases, and 1 with no value); Young's modulus 14% low and 20% (32 cases); index 7% high and 11% (18 cases); dielectric constant κ 4% high and 24% (8 cases, and 2 with no value); Tauc gap 22% low and 29% (27 cases). Over amorphous materials of all sorts, they were 1% high and 2% for 50 bond lengths, and 1% high and 13% for 53 coordination numbers. Between like materials the Tauc gap did no better than predicting no change. There were too few cases to judge dielectric constant κ. No formation energy or thermal conductivity was compared.", "properties": {"density": {"bar": "met", "least_change_taken_as_resolved": "10%"}, "Young's modulus": {"bar": "missed, with an error in a change of 20%, against a bar of 13% and 44% for predicting no change", "least_change_taken_as_resolved": "22%"}, "refractive index": {"bar": "missed, with an error in a change of 11%, against a bar of 3.5% and 22% for predicting no change", "least_change_taken_as_resolved": "13%"}, "mean bond length": {"bar": "missed, with an error in a change of 2.7% among films, against a bar of 2% and 22% for predicting no change", "least_change_taken_as_resolved": "4%"}, "mean coordination number": {"bar": "missed, with an error in a change of 13% (15% among films), against a bar of 10% and 69% for predicting no change", "least_change_taken_as_resolved": "17%"}}, "failed": {"Tauc gap, between like materials": "an error in a change of 29%, against a bar of 9% and 24% for predicting no change"}}, "atoms_in_the_cell": {"Ge": 38, "S": 8, "Se": 54}, "density_g_per_cm3": 4.314, "youngs_modulus_gpa": 23.313, "mean_coordination": 2.72, "mean_bond_length_angstrom": 2.38, "formation_energy_ev_per_atom": -0.204, "bulk_modulus_gpa": 19.445, "shear_modulus_gpa": 8.965, "failures": [], "structure_from_the_learned_potential": {"cubic_cell_side_angstrom": 14.043, "positions_angstrom": {"Ge": [[5.358, 4.977, 11.305], [8.471, 2.986, 13.141], [6.972, 8.119, 9.334], [0.167, 9.987, 6.782], [9.408, 2.127, 6.199], [4.491, 10.052, 6.261], [12.133, 13.179, 12.828], [10.082, 5.834, 13.449], [8.761, 13.365, 13.542], [2.309, 4.313, 2.718], [6.461, 13.521, 7.96], [12.048, 8.166, 4.681], [13.41, 3.97, 9.107], [0.692, 0.895, 2.672], [3.93, 7.461, 3.235], [5.81, 4.267, 4.121], [5.661, 9.453, 13.343], [12.771, 10.677, 10.014], [7.623, 1.912, 9.295], [2.454, 4.072, 10.711], [8.226, 3.497, 4.465], [12.373, 2.985, 12.177], [1.743, 13.406, 13.6], [11.78, 7.512, 1.279], [1.505, 6.897, 0.388], [6.542, 6.946, 12.453], [1.659, 1.707, 7.999], [5.293, 6.473, 6.397], [7.907, 0.826, 2.308], [0.171, 9.604, 12.79], [1.474, 13.355, 6.149], [4.003, 11.336, 0.021], [11.282, 4.886, 5.723], [5.903, 10.768, 2.834], [7.347, 13.186, 5.593], [12.257, 7.716, 8.197], [11.873, 12.928, 2.692], [6.061, 10.823, 10.072]], "S": [[2.26, 0.939, 1.087], [3.682, 7.897, 6.801], [1.636, 7.761, 12.421], [8.249, 7.422, 11.006], [12.671, 0.973, 1.935], [3.116, 0.768, 6.548], [12.466, 2.173, 9.904], [11.529, 2.702, 5.606]], "Se": [[9.243, 12.956, 1.997], [7.012, 11.167, 12.197], [3.781, 13.106, 12.458], [7.781, 10.191, 8.521], [12.471, 11.257, 7.723], [11.742, 8.491, 10.322], [9.36, 3.149, 8.37], [1.144, 12.878, 3.87], [1.577, 11.203, 0.546], [4.908, 12.637, 1.881], [3.633, 4.18, 12.756], [9.646, 13.827, 5.799], [1.13, 2.775, 4.079], [11.122, 12.101, 10.956], [0.961, 3.891, 7.354], [13.937, 0.156, 7.693], [0.327, 5.212, 10.872], [8.252, 13.682, 9.543], [4.587, 3.648, 2.183], [13.758, 9.804, 4.495], [11.457, 5.167, 1.219], [2.525, 1.748, 10.199], [10.65, 8.373, 6.569], [4.814, 8.78, 10.109], [10.675, 1.052, 13.093], [1.012, 4.59, 0.744], [0.948, 10.706, 10.664], [3.814, 7.38, 0.91], [5.865, 1.761, 7.759], [7.13, 6.288, 7.87], [6.28, 0.714, 4.11], [10.58, 8.153, 13.387], [2.167, 6.235, 4.155], [4.53, 4.245, 6.123], [7.388, 10.941, 4.709], [7.763, 5.455, 0.03], [9.235, 2.776, 2.46], [3.989, 5.256, 9.356], [6.648, 2.772, 11.311], [10.566, 8.682, 2.934], [10.423, 4.533, 11.513], [6.889, 1.002, 0.168], [0.507, 7.839, 7.701], [9.168, 5.625, 4.963], [3.764, 9.798, 3.788], [12.984, 5.955, 4.52], [7.014, 9.311, 1.397], [12.102, 11.638, 0.552], [14.022, 8.219, 1.665], [0.105, 0.14, 12.099], [2.208, 11.188, 7.109], [4.665, 12.443, 9.05], [6.155, 6.815, 4.066], [11.575, 5.39, 8.216]]}}, "structure_relaxed_by_dft": {"cubic_cell_side_angstrom": 14.099, "positions_angstrom": {"Ge": [[5.475, 4.937, 11.234], [8.477, 2.885, 13.165], [7.0, 8.18, 9.402], [0.188, 10.03, 6.778], [9.566, 2.077, 6.246], [4.47, 10.021, 6.229], [12.11, 13.192, 12.791], [10.079, 5.736, 13.546], [8.79, 13.333, 13.672], [2.341, 4.29, 2.724], [6.473, 13.63, 7.898], [12.132, 8.119, 4.718], [13.521, 4.019, 9.165], [0.611, 0.932, 2.704], [4.008, 7.637, 3.319], [6.022, 4.598, 3.606], [5.453, 9.591, 13.391], [12.83, 10.729, 10.002], [7.695, 1.893, 9.336], [2.519, 4.123, 10.762], [8.117, 3.361, 4.613], [12.439, 3.004, 12.239], [1.629, 13.474, 13.664], [11.859, 7.457, 1.269], [1.627, 6.964, 0.428], [6.535, 6.916, 12.478], [1.692, 1.717, 8.084], [5.374, 6.633, 6.308], [8.097, 0.816, 2.406], [0.184, 9.592, 12.812], [1.484, 13.425, 6.206], [3.939, 11.5, 0.136], [11.38, 4.808, 5.761], [5.781, 10.928, 2.893], [7.453, 13.241, 5.604], [12.354, 7.71, 8.241], [11.933, 12.853, 2.626], [6.027, 10.945, 10.12]], "S": [[2.155, 0.962, 1.086], [3.646, 7.917, 6.859], [1.772, 7.867, 12.515], [8.287, 7.449, 11.061], [12.66, 0.874, 1.9], [3.106, 0.821, 6.547], [12.614, 2.203, 9.955], [11.763, 2.641, 5.798]], "Se": [[9.319, 12.918, 2.072], [6.808, 11.423, 12.28], [3.689, 13.202, 12.54], [7.803, 10.283, 8.629], [12.534, 11.303, 7.704], [11.818, 8.543, 10.345], [9.525, 3.03, 8.504], [1.059, 12.966, 3.94], [1.457, 11.3, 0.571], [4.776, 12.841, 2.018], [3.724, 4.235, 12.774], [9.76, 13.769, 5.899], [0.899, 2.881, 4.034], [11.152, 12.143, 10.879], [1.01, 3.892, 7.409], [14.051, 0.115, 7.829], [0.371, 5.246, 10.95], [8.253, 13.686, 9.498], [4.388, 3.279, 2.231], [13.84, 9.771, 4.5], [11.527, 5.113, 1.234], [2.551, 1.779, 10.284], [10.752, 8.402, 6.616], [4.835, 8.845, 10.166], [10.64, 0.99, 12.997], [1.05, 4.686, 0.733], [0.937, 10.783, 10.717], [3.948, 7.391, 0.985], [5.968, 1.853, 7.728], [7.093, 6.348, 7.937], [6.393, 0.689, 4.136], [10.526, 8.069, 13.494], [2.252, 6.273, 4.135], [4.82, 4.431, 5.775], [7.349, 11.015, 4.727], [7.758, 5.316, 14.094], [9.454, 2.68, 2.665], [4.018, 5.219, 9.321], [6.663, 2.601, 11.377], [10.667, 8.635, 2.948], [10.46, 4.487, 11.577], [7.004, 0.967, 0.27], [0.547, 7.904, 7.756], [9.252, 5.48, 5.136], [3.573, 9.966, 3.739], [13.095, 5.935, 4.601], [6.867, 9.532, 1.365], [12.032, 11.602, 0.414], [14.077, 8.255, 1.643], [0.032, 0.127, 12.111], [2.219, 11.239, 7.144], [4.665, 12.556, 8.992], [6.251, 7.569, 4.273], [11.66, 5.404, 8.274]]}}, "run_times": ["melt and quench on a learned NEP in LAMMPS, and an anneal on PET-MAD-S 1.6, 6 runs (100 atoms): 837 to 1,227 s each on 4 vCPUs (AMD EPYC, Intel Xeon).", "r²SCAN+rVV10 relaxation in VASP, 6 runs (100 atoms): 450 to 1,430 s each on 16 vCPUs (AMD EPYC, Intel Xeon).", "r²SCAN response to a field in VASP, 4 runs (100 atoms): 1,295 to 2,685 s each on 16 vCPUs (AMD EPYC, Intel Xeon).", "r²SCAN+rVV10 force constants in VASP, 4 runs (100 atoms): 472 to 784 s each on 16 vCPUs (AMD EPYC).", "r²SCAN+rVV10 elastic constants in VASP, 6 runs (100 atoms): 725 to 1,179 s each on 16 vCPUs (AMD EPYC, Intel Xeon).", "HSE06 levels in VASP, 4 runs (100 atoms): 153 to 198 s each on 16 vCPUs (AMD EPYC, Intel Xeon).", "r²SCAN optical spectrum in VASP, 4 runs (100 atoms): 460 to 906 s each on 16 vCPUs (AMD EPYC, Intel Xeon)."]}